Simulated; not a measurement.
{"formula": "CoRuO4", "space_group": "P2_1/c", "property": "orbital make-up of the electronic states", "method": {"name": "r²SCAN+U (U = 2.3 eV on Co), with Löwdin's projections of the states", "program": "our DFT code", "known_error": "In our tests on eleven compounds of Cr to Ni, VASP's U, which acts on other orbitals than our DFT code's, gave the d states 1 to 9 points more of the valence edge, in one made the lowest empty state another band's, and moved the d states' centre up by up to 0.4 eV and the anion's p down by up to 0.6 in the five where those were compared, while another choice of orbitals often changes a share by 10 to 60% of itself."}, "notes": ["Our DFT code projects the states on free atoms' orbitals, made orthogonal by Löwdin's method, and our own script averages over energy, so counts and shares are approximate.", "A shell's centre is the mean energy of the middle 80% of its filled states, over all its element's atoms, and its marks are the means around their 10% and 90% points. Its count includes its share of the bonds, so a formally empty shell has one too.", "What a shell has below the lowest energy that is counted, as in the 2s bands of N, O and F, is left out, so its count can be short.", "Energies are from the valence-band top, and states are counted down to −12 eV. A shell may have gaps between its marks, so its centre is a mean and needn't be a level. Weight in a distant band can pull a mark far out, and the centre too.", "The U lowers the filled states of the shell that it acts on and raises the empty ones, so these figures depend on its size.", "The shares of the highest filled and the lowest empty state are means over any states that are degenerate with them. Those within 0.3 eV can differ, since a flatter band nearby can outweigh that state.", "The rest of the states lies in shells that aren't named, such as most elements' outer s, or in no orbital, as between the atoms. Most metals' empty p shells aren't projected on, so their neighbours' counts and shares take in part of that weight.", "The remaining notes are on the crystal's structure and ground state.", "r²SCAN+U can choose the wrong magnetic order, or give one to a crystal that really has none."], "caution": "The crystal's structure or ground state is in some doubt; see the notes after the results.", "values": {"filled_shells": {"Co 3d": {"electrons_per_atom": 6.8, "centre_eV": -5.09, "lower_mark_eV": -7.4, "upper_mark_eV": -1.8}, "Ru 4d": {"electrons_per_atom": 5.6, "centre_eV": -4.45, "lower_mark_eV": -7.5, "upper_mark_eV": -0.8}, "O 2p": {"electrons_per_atom": 4.9, "centre_eV": -3.8, "lower_mark_eV": -7.1, "upper_mark_eV": -1.2}}, "shares_within_0.3_eV_of_the_valence_band_top_percent": {"O 2p": 56, "Ru 4d": 36, "Co 3d": 6, "the rest": 2}, "shares_within_0.3_eV_of_the_conduction_band_bottom_percent": {"Ru 4d": 58, "O 2p": 27, "Co 3d": 11, "the rest": 4}, "shares_of_the_highest_filled_state_percent": {"O 2p": 59, "Ru 4d": 35, "Co 3d": 4, "the rest": 3}, "shares_of_the_lowest_empty_state_percent": {"Ru 4d": 68, "O 2p": 21, "Co 3d": 6, "the rest": 5}}, "structure": {"cell": {"a": 5.414, "b": 4.484, "c": 5.472, "beta": 112.1}, "sites": [["Co", "2a", 0, 0, 0], ["Ru", "2d", 0.5, 0, 0.5], ["O", "4e", 0.1641, 0.202, 0.3649], ["O", "4e", 0.3489, 0.71, 0.6665]], "relaxed_in": "r²SCAN+U (U = 2.3 eV on Co)", "starting_structure": "a calculated one from the Alexandria database"}, "ground_state": {"method": "r²SCAN+U", "program": "our DFT code", "energy_above_hull_meV_per_atom": 38, "magnetic_order": "antiferromagnetic", "kind_of_order_is_decided_in_this_method": false}, "notes_on_the_results": {"notes": ["The remaining notes are on the crystal's structure and ground state.", "Another structure of this formula, one from our own calculations in space group Cmmm, lies 8 meV per atom below the crystal.", "In its magnetic order, a distortion shifts atoms by up to 0.04 Å, which is averaged out in the structure that is given.", "The electrons with a U may settle in several states, and this is the lowest that a search found in this cell.", "The crystal has moments on Ru, which has no U, and in our tests on such compounds the gap in r²SCAN+U was typically a third of HSE06's.", "The ground state leaves out spin–orbit coupling, which is strong on Ru, and can change or remove the moments, and with them the order and any gap."]}, "run_times": {"this_property": ["Our DFT code, r²SCAN+U single point with density of states (24 atoms, 126 k-points, 858-point k-mesh for the density of states, spin-polarised): 4.7 min on 16 vCPUs (AMD EPYC)."]}}